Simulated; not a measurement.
{"formula": "Mn3Sn", "space_group": "Pm-3n", "property": "Mössbauer parameters", "of": {"nucleus": "119Sn"}, "method": {"name": "r²SCAN", "program": "dft", "known_error": "In our tests its isomer shifts missed 27 measured ones by 0.12 mm/s on average, and its splittings were typically a quarter off, and too large for tin(II)."}, "notes": ["The parameters are for atoms at rest. Velocities are for the γ ray of 23.87 keV. The splitting has the sign of eQVzz, for the excited level's tabulated quadrupole moment Q of −132 mb (Stone, IAEA, INDC(NDS)-0833, 2021).", "The hyperfine field rests on the calculated magnetic order, leaves out its orbital and dipolar parts, and isn't given as a value. At Sb in Pd₂MnSb it was 15% too large (Phys. Rev. C 13, OSTI 7362589).", "The isomer shift is against CaSnO₃ or SnO₂, from the density at the nucleus by a straight line that is fitted to the measured shifts of 27 sites. How well it ranks similar crystals hasn't been tested.", "Spin–orbit coupling is left out, which can move the gradients at and beside Sn. In our tests it moved some heavy elements' by next to nothing, and Bi's in Bi₂Se₃ by over half.", "The gradients are those of the magnetic state, whose order, uneven filling of the orbitals or slight distortion can give a site a gradient or an asymmetry that the structure's symmetry forbids.", "The remaining notes are on the crystal's structure and ground state.", "r²SCAN can give a metal moments that are too large, or that the real one lacks, and can choose the wrong order.", "r²SCAN's large moments on Mn made several metals' volumes over 5% too large in our tests."], "caution": "The crystal's structure or ground state is in some doubt; see the notes after the results.", "structure": {"cell": {"a": 5.118}, "sites": [["Mn", "6c", 0.25, 0, 0.5], ["Sn", "2a", 0, 0, 0]], "relaxed_in": "r²SCAN", "starting_structure": "a calculated one from the Alexandria database"}, "values": {"sites": {"Sn": {"isomer_shift_mm_per_s": 1.5, "quadrupole_splitting_mm_per_s": -0.24, "Vzz_1e21_V_per_m2": 2.89, "asymmetry": 0.25, "Vzz_axis": "along ⟨100⟩", "contact_hyperfine_field_T": null}}}, "ground_state": {"method": "r²SCAN", "program": "dft", "energy_above_hull_meV_per_atom": 51, "magnetic_order": "ferrimagnetic"}, "notes_on_the_results": {"notes": ["At Sn the calculation gives a contact hyperfine field of −4.0 T, counted as positive along the crystal's net spin moment.", "By Löwdin's projections, Sn's valence shell holds 1.52 s and 3.73 p electrons, of which the p orbital along the axis of Vzz holds 1.23 electrons, and the two across it 1.25 each on average. These counts move charge from anions to cations, so they compare only between sites with like neighbours, and to about 0.03 electron. In our tests an imbalance of under 0.2 electron followed the gradient poorly. In a few test crystals an s electron was worth about +3.6 mm/s of shift, and a p electron −0.4.", "The structure's symmetry would allow no gradient at Sn, but the magnetic order, or a distortion too slight to be shown, breaks that symmetry.", "The remaining notes are on the crystal's structure and ground state.", "The crystal lies 51 meV per atom above another structure of this formula, one built by analogy with a form of Ni₃Sn, in space group Pm-3m.", "Another structure of this formula, a measured one (COD 1522909) in space group P6_3/mmc, lies 34 meV per atom below the crystal.", "In its magnetic order, a distortion strains the crystal by up to 0.9% and shifts atoms by up to 0.03 Å, which is averaged out in the structure that is given."]}, "run_times": {"this_property": ["r²SCAN single point with electric field gradients, 2 runs (8 atoms, spin-polarised): 39 s (1,372 k-points) and 71 s (2,816 k-points) on 16 vCPUs (Intel Xeon).", "r²SCAN single point (8 atoms, 686 k-points, spin-polarised): 2.3 min on 4 vCPUs (Intel Xeon).", "Together these used 39 vCPU-minutes."]}}